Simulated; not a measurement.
{"formula": "RbLaO2", "space_group": "R-3m", "property": "Seebeck coefficient against doping and temperature", "of": {"carriers": "holes"}, "method": {"name": "Boltzmann equation at a constant relaxation time, on r²SCAN's bands with spin–orbit coupling", "program": "The DFT code and BoltzTraP2 26.3.1", "known_error": "In our only tests with gaps over 1 eV in r²SCAN, on three oxides and TiCoSb, whose gaps reach 2.2 eV, it fell short of all 14 measured coefficients, typically by a third."}, "notes": ["BoltzTraP2 interpolated the bands from 167 k-points that symmetry leaves distinct, and misses further points near the edges by about 1 meV.", "Each mass is that of one parabolic band with as many holes and the same conductivity or Seebeck coefficient.", "The values without an axis are for grains of all orientations side by side.", "While one sign of carrier conducts, the coefficient depends on how the relaxation time changes with energy, and not on its length. The second set of values has scattering in proportion to the density of states, which in doped crystals missed measurements by more, nearly always falling short, and sometimes had the wrong sign.", "Doping only moves the Fermi level in the static crystal's bands, which is crude at 10²¹ per cm³. Phonon drag and polarons are left out, and whether the crystal can be so doped or so heated isn't calculated.", "The remaining notes are on the crystal's structure and ground state.", "The gap in r²SCAN is typically 20 to 30% too narrow, by our tests."], "caution": "Some of these results are doubtful; see the notes after them.", "structure": {"cell": {"a": 3.738, "c": 19.607}, "sites": [["Rb", "3a", 0, 0, 0], ["La", "3b", 0, 0, 0.5], ["O", "6c", 0, 0, 0.2275]], "relaxed_in": "r²SCAN", "starting_structure": "a measured one from the Crystallography Open Database"}, "values": {"net_doping_per_cm3": [1e+18, 1e+19, 1e+20, 1e+21], "seebeck_coefficient_microvolt_per_K": {"300 K": [686, 488, 298, 148], "600 K": [809, 611, 414, 226], "900 K": [863, 665, 467, 272]}, "seebeck_coefficient_with_scattering_by_density_of_states_microvolt_per_K": {"300 K": [588, 390, 199, 44], "600 K": [710, 512, 316, 133], "900 K": [782, 583, 386, 195]}, "seebeck_coefficient_by_axis_microvolt_per_K": {"a": {"300 K": [684, 487, 296, 148], "600 K": [810, 612, 415, 228], "900 K": [866, 668, 470, 275]}, "c": {"300 K": [690, 493, 302, 149], "600 K": [804, 605, 408, 218], "900 K": [852, 654, 456, 260]}}, "conductivity_over_relaxation_time_1e18_per_ohm_m_s": {"300 K": [0.015, 0.15, 1.5, 12], "600 K": [0.0094, 0.094, 0.93, 8.4], "900 K": [0.0068, 0.068, 0.67, 6.4]}, "conductivity_over_relaxation_time_by_axis_1e18_per_ohm_m_s": {"a": {"300 K": [0.018, 0.18, 1.7, 14], "600 K": [0.011, 0.11, 1.1, 9.9], "900 K": [0.008, 0.08, 0.8, 7.6]}, "c": {"300 K": [0.0099, 0.099, 0.96, 8.0], "600 K": [0.0061, 0.061, 0.61, 5.5], "900 K": [0.0042, 0.042, 0.42, 4.0]}}, "fermi_level_below_the_valence_band_top_eV": {"300 K": [-0.14, -0.08, -0.01, 0.06], "600 K": [-0.36, -0.24, -0.12, 0.01], "900 K": [-0.6, -0.42, -0.25, -0.06]}, "conductivity_mass_in_electron_masses": {"300 K": [1.9, 1.9, 1.9, 2.4], "600 K": [3.0, 3.0, 3.0, 3.3], "900 K": [4.2, 4.2, 4.2, 4.4]}, "seebeck_mass_in_electron_masses": {"300 K": [4.4, 4.5, 4.6, 6.0], "600 K": [5.8, 5.8, 5.8, 6.0], "900 K": [5.8, 5.8, 5.8, 5.8]}, "highest_power_factor_over_relaxation_time_1e10_W_per_m_K2_s": {"300 K": 26, "600 K": 43, "900 K": 47}, "doping_at_that_power_factor_per_cm3": {"300 K": 1e+21, "600 K": 1e+21, "900 K": 1e+21}, "seebeck_coefficient_at_that_power_factor_microvolt_per_K": {"300 K": 148, "600 K": 226, "900 K": 272}, "gap_of_these_bands_eV": 3.79}, "ground_state": {"method": "r²SCAN", "program": "dft", "energy_above_hull_meV_per_atom": 0, "magnetic_order": "none"}, "notes_on_the_results": {"notes": ["The bands have a gap of 3.79 eV, against a gap of 3.87 eV without spin–orbit coupling. r²SCAN puts empty f bands too low and filled ones too high, so these results would be unreliable if the narrow f bands of La lay near a band edge, which this calculation doesn't tell.", "Within 0.3 eV of their top, the valence bands have maxima at the zone-boundary point k = (0, 0.5, 1) (3 valleys), at a point near k = (0.28, 0.28, 0) (2 valleys, 0.10 eV lower) and at the zone-boundary point k = (0, 0.5, 1) (3 valleys, 0.15 eV lower). Here k is in the reciprocal axes of the conventional cell. Valleys with a barrier of under 15 meV between them count as one.", "The highest power factor is sought among the dopings of 10¹⁷ to 10²¹ per cm³ that give the coefficient the carriers' own sign, and leave the Fermi level within 0.5 eV of the gap. At 300, 600 and 900 K it is still rising at one of those limits."]}, "run_times": {"this_property": ["r²SCAN+SOC single point with band energies, 3 runs (4 atoms, 108 k-points): from 9 s (bands at 39 k-points) to 15 s (bands at 102 k-points) on 4 vCPUs (AMD EPYC), summing to 34 s.", "BoltzTraP2, band interpolation and Boltzmann transport (4 atoms, 7 bands, 167 irreducible k-points): 7 s on 4 vCPUs (AMD EPYC).", "BoltzTraP2, band interpolation and search for valleys (4 atoms, 7 bands, 167 irreducible k-points): 4 s on 4 vCPUs (AMD EPYC).", "Together these used 3.0 vCPU-minutes."]}}